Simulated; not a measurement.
{"formula": "RbMgPO4", "space_group": "Pna2_1", "property": "electric field gradients and quadrupole couplings", "method": {"name": "r²SCAN", "program": "dft", "known_error": "In our tests on 74 crystals, 83 quadrupole couplings of various elements lay typically 10% from the measured ones, and within 25% four times in five, though small ones can be far off."}, "notes": ["The gradients are for atoms at rest. Vzz is the tensor's principal value of largest size. A coupling is the size of eQVzz/h, for the isotope's tabulated quadrupole moment Q (Stone, IAEA, INDC(NDS)-0833, 2021). A site's number counts its element's sites in the structure's order.", "The remaining notes are on the crystal's structure and ground state.", "The gap in r²SCAN is typically 20 to 30% too narrow, by our tests."], "caution": "Some of these results are doubtful; see the notes after them.", "values": {"sites": {"Rb": {"Vzz_1e21_V_per_m2": 4.06, "asymmetry": 0.45, "isotope": "87Rb", "quadrupole_coupling_size_MHz": 13.1, "highest_NQR_line_MHz": 6.76}, "Mg": {"Vzz_1e21_V_per_m2": 0.37, "asymmetry": 0.51, "Vzz_axis": "at 29° to its shortest bond (to O)", "isotope": "25Mg", "quadrupole_coupling_size_MHz": 1.79, "highest_NQR_line_MHz": 0.514}, "P": {"Vzz_1e21_V_per_m2": 0.2, "asymmetry": 0.96}, "O1": {"Vzz_1e21_V_per_m2": 8.93, "asymmetry": 0.04, "isotope": "17O", "quadrupole_coupling_size_MHz": 5.53, "highest_NQR_line_MHz": 1.66}, "O2": {"Vzz_1e21_V_per_m2": 8.56, "asymmetry": 0.1, "isotope": "17O", "quadrupole_coupling_size_MHz": 5.3, "highest_NQR_line_MHz": 1.59}, "O3": {"Vzz_1e21_V_per_m2": 8.8, "asymmetry": 0.11, "isotope": "17O", "quadrupole_coupling_size_MHz": 5.45, "highest_NQR_line_MHz": 1.63}, "O4": {"Vzz_1e21_V_per_m2": 8.58, "asymmetry": 0.08, "isotope": "17O", "quadrupole_coupling_size_MHz": 5.31, "highest_NQR_line_MHz": 1.59}}}, "structure": {"cell": {"a": 8.83, "b": 9.331, "c": 5.402}, "sites": [["Rb", "4a", 0.0032, 0.2172, 0], ["Mg", "4a", 0.1858, 0.5805, 0.0164], ["P", "4a", 0.2031, 0.4156, 0.5168], ["O", "4a", 0.0299, 0.4172, 0.5106], ["O", "4a", 0.235, 0.9417, 0.7533], ["O", "4a", 0.2431, 0.77, 0.1168], ["O", "4a", 0.2383, 0.0348, 0.1903]], "relaxed_in": "r²SCAN", "starting_structure": "a calculated one from the Materials Project"}, "ground_state": {"method": "r²SCAN", "program": "dft", "energy_above_hull_meV_per_atom": 0, "magnetic_order": "none"}, "notes_on_the_results": {"notes": ["Where the asymmetry is near 1, Vzz's sign and axis say little."]}, "run_times": {"this_property": ["r²SCAN single point with electric field gradients (28 atoms, 90 k-points): 12 s on 16 vCPUs (AMD EPYC)."]}}